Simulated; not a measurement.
{"formula": "LiSr2CoN2", "space_group": "P4_2/mnm", "property": "quasiparticle band gap", "method": {"name": "G₀W₀ from r²SCAN, without phonons or spin–orbit coupling, but for the values that name the coupling", "program": "VASP 6.6.1", "known_error": "In our tests on 16 magnetic insulators of 3d metals, G₀W₀ from r²SCAN missed the measured gap, mostly an optical one, by 0.35 eV on average and by 1.1 at worst, and was usually too narrow."}, "notes": ["VASP gives the quasiparticle levels, in the ground state's magnetic order, and our own scripts extrapolate them in k-points and basis and interpolate them between k-points.", "The remaining notes are on the crystal's structure and ground state.", "r²SCAN can choose the wrong magnetic order, or give one to a crystal that really has none."], "caution": "Some of these results are doubtful; see the notes after them.", "structure": {"cell": {"a": 5.381, "c": 7.329}, "sites": [["Li", "2a", 0, 0, 0], ["Sr", "4d", 0, 0.5, 0.25], ["Co", "2b", 0, 0, 0.5], ["N", "4f", 0.2644, 0.2644, 0]], "relaxed_in": "r²SCAN", "starting_structure": "a calculated one from the Materials Project"}, "values": {"band_gap_eV": 0.61, "gap_type": "direct, or nearly so", "valence_top_at": "Γ", "conduction_bottom_at": "Γ", "least_direct_gap_eV": 0.61, "numerical_error_eV": 0.14, "band_gap_with_spin_orbit_eV": 0.61, "band_gap_in_r²SCAN_eV": 0.49, "distance_between_the_two_spins'_valence_tops_eV": 0.5, "distance_between_the_two_spins'_conduction_bottoms_eV": 0.07, "quasiparticle_weight_at_valence_top": 0.6, "quasiparticle_weight_at_conduction_bottom": 0.76}, "ground_state": {"method": "r²SCAN", "program": "our DFT code", "energy_above_hull_meV_per_atom": 0, "band_gap_eV": 0.48, "magnetic_order": "ferromagnetic"}, "notes_on_the_results": {"notes": ["Both edges belong to the minority spin.", "Other k-points, in another valley or along a flat band, lie so near an edge in energy that whether the gap is direct is too close to tell.", "In r²SCAN the valence-band top lies elsewhere, at M.", "The valence top of the minority spin lies 0.50 eV above the other spin's, and the conduction bottom of the minority spin lies 0.07 eV below the other spin's. So either spin may have the conduction bottom, whichever is named here. The two bottoms lie 0.10 eV apart in r²SCAN.", "By their charge within the atoms' spheres, the states at the top are 72% Co d, and those at the bottom 25% Sr d. At the bottom, most of the charge lies between the spheres. At the k-points that were calculated, the lowest empty level with 35% or more of its charge in d orbitals lies 0.57 eV above the bottom. It has 35% in them, with most on Co. In r²SCAN that margin is 0.45 eV. The bands are mixed, so counting d levels from another share moves G₀W₀'s margin, to 1.29 eV from 50%. In these runs r²SCAN's own gap is 0.49 eV, and these two states lie 0.65 eV apart in it. The electrons' permittivity ε∞, in the RPA on r²SCAN's orbitals, is 6.6 on the finest mesh, and 7.1 on the one before. The quasiparticles' weights Z are 0.60 at the top and 0.76 at the bottom.", "Convergence: meshes of 4, 8 and 18 k-points, with the screening and the empty bands cut off at 100 eV, put the two edge states 0.31 eV apart. Extrapolating the mesh changes that by +0.01 eV, and extrapolating the basis by +0.29 eV. These steps are numerical, and only their sum is G₀W₀'s gap. The basis's effect was found on a coarse mesh, with cutoffs of up to 380 eV, and carried to these states by a fit on their orbitals. The gap's numerical error is about ±0.14 eV, mostly from the basis. The error of the conduction bottoms' distance is about ±0.10 eV.", "With spin–orbit coupling and the spins along c, the gap is 0.61 eV, the two spins' conduction bottoms lie 0.07 eV apart and the lowest empty d level lies 0.57 eV above the bottom. The shifts are those of like states in self-consistent r²SCAN+U, at the edges' k-points and others near them in energy. That run has a U of 4 eV, starts from the collinear filling of the d orbitals, and tries no other."]}, "run_times": {"this_property": ["Our DFT code, r²SCAN single point with band energies (12 atoms, 256 k-points, bands at 4 k-points, spin-polarised): 29 s on 4 vCPUs (Intel Xeon)."]}}